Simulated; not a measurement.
{"formula": "OsSi2", "space_group": "C2/m", "property": "orbital make-up of the electronic states", "method": {"name": "r²SCAN, with Löwdin's projections of the states", "program": "our DFT code", "known_error": "In our tests on 61 crystals, our DFT code and VASP agreed within 0.05 eV on a centre and 1 point on a share nine times in ten, but another choice of orbitals often changes a share by 10 to 60% of itself, and typically moves a centre by 0.1 eV, or by 0.3 for an early metal's d and 0.7 for a metal's p."}, "notes": ["Our DFT code projects the states on free atoms' orbitals, made orthogonal by Löwdin's method, and our own script averages over energy, so counts and shares are approximate.", "A shell's centre is the mean energy of the middle 80% of its filled states, over all its element's atoms, and its marks are the means around their 10% and 90% points. Its count includes its share of the bonds, so a formally empty shell has one too.", "Energies are from the Fermi level, and states are counted down to −12 eV, or −17 for Si 3p. A shell may have gaps between its marks, so its centre is a mean and needn't be a level. Weight in a distant band can pull a mark far out, and the centre too.", "Densities of states are of both spins, and are converged to about 5%, except beside narrow peaks and in dips. Those at the Fermi level are averaged over about 0.1 eV, so beside a steep edge they take in its tail.", "The rest of the states lies in shells that aren't named, such as most elements' outer s, or in no orbital, as between the atoms. Most metals' empty p shells aren't projected on, so their neighbours' counts and shares take in part of that weight.", "These states are calculated without spin–orbit coupling, which would split Os 5d.", "The remaining notes are on the crystal's structure and ground state.", "A real form can lie above another if it is made at high pressure or temperature. DFT can also misrank two forms, as r²SCAN puts rutile above anatase, and hcp Co above bcc."], "caution": "The crystal's structure or ground state is in some doubt; see the notes after the results.", "structure": {"cell": {"a": 8.643, "b": 2.997, "c": 7.485, "beta": 118.93}, "sites": [["Os", "4i", 0.1552, 0, 0.2022], ["Si", "4i", 0.1421, 0, 0.5282], ["Si", "4i", 0.394, 0, 0.101]], "relaxed_in": "r²SCAN", "starting_structure": "a calculated one from the Materials Project"}, "values": {"filled_shells": {"Os 5d": {"electrons_per_atom": 7.2, "centre_eV": -4.16, "lower_mark_eV": -7.6, "upper_mark_eV": -1.9}, "Si 3p": {"electrons_per_atom": 2.6, "centre_eV": -5.21, "lower_mark_eV": -10.4, "upper_mark_eV": -2.0}}, "states_at_the_fermi_level_per_eV_per_atom": 0.091, "mean_states_per_eV_per_atom_in_ranges_from_the_fermi_level": {"−1.5 to 0 eV": 0.16, "−0.3 to 0 eV": 0.09, "0 to 0.3 eV": 0.075, "0 to 1.5 eV": 0.29}, "shares_at_the_fermi_level_percent": {"Os 5d": 44, "Si 3p": 41, "the rest": 15}, "states_at_the_fermi_level_per_eV_per_atom_of_its_element": {"Os 5d": 0.12, "Si 3p": 0.056}}, "ground_state": {"method": "r²SCAN", "program": "our DFT code", "energy_above_hull_meV_per_atom": 72, "magnetic_order": "none"}, "notes_on_the_results": {"notes": ["Within 1.5 eV of the Fermi level the density of states, per eV and atom and averaged over about 0.1 eV, is highest (0.52) at +1.20 eV. Within 1.5 eV of the Fermi level it is lowest (0.071) at +0.10 eV.", "The remaining notes are on the crystal's structure and ground state.", "The crystal lies 72 meV per atom above another structure of this formula, one from the Materials Project in space group Cmce.", "The ground state's bands, in r²SCAN, touch or overlap only slightly, and that functional can close a real gap."]}, "run_times": {"this_property": ["Our DFT code, r²SCAN single point with density of states (6 atoms, 13×13×13 k-mesh, 24×24×24 k-mesh for the density of states): 46 s on 16 vCPUs (AMD EPYC)."]}}